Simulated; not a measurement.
{"formula": "Y4AuGa12", "space_group": "Im-3m", "property": "Mössbauer parameters", "of": {"nucleus": "197Au"}, "method": {"name": "r²SCAN", "program": "dft", "known_error": "In our tests on ten salts, and no alloy, its splittings missed the measured ones by 0.4 mm/s on average, and by as much where they were small."}, "notes": ["The parameters are for atoms at rest. They are calculated with harder PAW data than usual. Velocities are for the γ ray of 77.3 keV.", "The values leave out spin–orbit coupling."], "values": {"sites": {"Au": {"isomer_shift_mm_per_s": null, "quadrupole_splitting_mm_per_s": 0}}}, "structure": {"cell": {"a": 8.626}, "sites": [["Y", "8c", 0.25, 0.25, 0.25], ["Au", "2a", 0, 0, 0], ["Ga", "12d", 0.25, 0, 0.5], ["Ga", "12e", 0.3056, 0, 0]], "relaxed_in": "r²SCAN", "starting_structure": "a calculated one from the Alexandria database"}, "ground_state": {"method": "r²SCAN", "program": "dft", "energy_above_hull_meV_per_atom": 10, "magnetic_order": "none"}, "notes_on_the_results": {"notes": ["At Au the isomer shift comes out as +2.20 mm/s.", "By Löwdin's projections, Au's d orbitals hold 9.49 electrons. These counts move charge from anions to cations, so they compare only between sites with like neighbours, and to about 0.03 electron.", "The isomer shift is against a source in Pt, from the density at the nucleus by a straight line that is fitted to the measured shifts of 12 sites. It misses those by nearly a fifth of their range, so the shift isn't given as a value."]}, "run_times": {"this_property": ["r²SCAN single point with electric field gradients (17 atoms, 9×9×9 k-mesh, 800 eV cutoff): 39 s on 16 vCPUs (AMD EPYC).", "r²SCAN single point with electric field gradients (17 atoms, 7×7×7 k-mesh, 800 eV cutoff): 93 s on 4 vCPUs (AMD EPYC).", "r²SCAN single point (17 atoms, 7×7×7 k-mesh): 27 s on 4 vCPUs (AMD EPYC).", "Together these used 18 vCPU-minutes."]}}